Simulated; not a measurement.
{"formula": "LiPrTiO4", "space_group": "P4/nmm", "property": "relaxed structure and formation energy", "method": {"name": "r²SCAN", "program": "our DFT code", "known_error": "On compounds of trivalent lanthanides with 4f in the core in our tests, it missed measured volumes by 1.5% and five formation enthalpies by 0.1 eV per atom on average. Its competing phases and elements may have used any of our builds. Put on one zero, their energies agreed within 0.13 meV per atom in nine of ten, but about one magnetic run in fifty ended in another state."}, "notes": ["A learned potential took the relaxation's first steps, and DFT finished it. No distortion of lower symmetry was looked for, except any that an order of spins or orbitals brings, so the crystal may be unstable against one.", "The hull is built from a list of measured and predicted phases of these elements, in the same method. Most of those were relaxed by a learned potential and then loosely by DFT, which in a few left the potential's cell as it was.", "A label such as O1 counts that element's sites, in the structure's order.", "The formation energy is relative to bcc Li, double hcp Pr, ω-Ti (lower in r²SCAN than its usual form) and O₂ molecules.", "Our list of phases has no other structure of this formula, so none was compared.", "Pr is calculated as trivalent, with its 4f electrons held in the core, so their moment and levels are left out. Its PAW file is pslibrary's, regenerated with an added f projector that was set by agreement with VASP.", "Holding 4f in the core leaves false steps in formation energy from one lanthanide to the next. In our tests against measurement, and relative to La₂O₃, the sesquioxides in plain r²SCAN are bound too weakly by 0.4 eV for each Pr, 0.25 for Nd and 0.1 for Sm, and too strongly by up to 0.1 for Tb to Er and 0.2 for Tm. Gd's and Lu's, with 4f in the valence, are 0.15 and 0.2 too weak on that scale. The steps are smaller in alloys. The energy above the hull mostly cancels these steps. A frozen 4f shell overstates the lanthanides' contraction. In our r²SCAN tests against measured cells, insulators' volumes were typically 2% too large with Pr or Nd and 1 to 2% too small with Dy to Tm, against 0.5% too large with Y, La or Lu. Pr's filled 4f level can really lie above the anions' bands, and narrow the gap greatly. Pr₂O₃'s measured optical gap is 3.9 eV (quoted by Boust et al., arXiv:2110.00400), while in our test HSE06 gave 5.3 with Pr's 4f shell frozen.", "The gap in r²SCAN is usually too narrow, unless a real 4f level lies inside it."], "values": {"formation_energy_eV_per_atom": -3.271, "energy_above_hull_meV_per_atom": 10, "band_gap_eV": 2.84, "gap_is_direct": false, "least_direct_gap_eV": 2.96, "density_g_per_cm3": 5.09, "volume_Å3_per_atom": 12.1, "magnetic_order_without_4f_moments": "none", "dimensions_of_bonding": 3, "is_polar": false, "nearest_neighbours_Å": {"Ti–O": 1.78, "Li–O": 2.0, "Pr–O": 2.38}, "neighbours": {"Li": "4 O at 2.00 Å [LiO₄, with angles of 98 and 137°]", "Pr": "9 O (1 at 2.38, 4 at 2.50 and 4 at 2.68 Å)", "Ti": "6 O (1 at 1.78, 4 at 1.93 and 1 at 2.65 Å) [TiO₅ square pyramid]", "O1": "5 Pr (1 at 2.38 and 4 at 2.68 Å) and 1 Ti at 2.65 Å", "O2": "1 Ti at 1.78 Å and 4 Li at 2.00 Å", "O3": "2 Ti at 1.93 Å (150° apart) and 2 Pr at 2.50 Å"}, "shortest_distances_of_other_pairs_Å": {"Li–Li": 2.63, "Li–Ti": 3.13, "Pr–Ti": 3.4, "Pr–Pr": 3.72, "Ti–Ti": 3.72}, "lowest_mixture_of_other_formulas": [{"formula": "Pr2TiO5", "space_group": "Pnma", "share_of_atoms": 0.571, "formation_energy_eV_per_atom": -3.589, "structure_is_from": "the Materials Project"}, {"formula": "Li2TiO3", "space_group": "C2/c", "share_of_atoms": 0.429, "formation_energy_eV_per_atom": -2.871, "structure_is_from": "the Materials Project"}], "energy_above_that_mixture_meV_per_atom": 10}, "structure": {"origin_choice": 2, "cell": {"a": 3.724, "c": 12.213}, "sites": [["Li", "2a", 0.75, 0.25, 0], ["Pr", "2c", 0.25, 0.25, 0.3822], ["Ti", "2c", 0.25, 0.25, 0.7945], ["O", "2c", 0.25, 0.25, 0.5771], ["O", "2c", 0.25, 0.25, 0.9401], ["O", "4f", 0.75, 0.25, 0.2458]], "relaxed_in": "r²SCAN", "before_relaxation": {"source": "a calculated one, made by putting other elements into a structure from the Materials Project or the Crystallography Open Database and relaxing it with the learned potential PET-OMat", "space_group": "P4/nmm", "origin_choice": 2, "cell": {"a": 3.759, "c": 12.298}, "sites": [["Li", "2a", 0.75, 0.25, 0], ["Pr", "2c", 0.25, 0.25, 0.3832], ["Ti", "2c", 0.25, 0.25, 0.7923], ["O", "2c", 0.25, 0.25, 0.5752], ["O", "2c", 0.25, 0.25, 0.9383], ["O", "4f", 0.75, 0.25, 0.2477]]}}, "notes_on_the_results": {"notes": ["Through its 4 O, Li shares edges with 4 Li, and corners with 4 Li (Li–O–Li 137°) and 4 Ti. Through its 9 O, Pr shares faces with 4 Pr and 4 Ti, edges with 4 Pr, and corners with 4 Pr and 1 Ti. Through its 6 O, Ti shares faces with 4 Pr, and corners with 4 Li, 1 Pr and 4 Ti (Ti–O–Ti 150°).", "No moments survive from a start with parallel spins.", "The band gap is indirect, from A to Γ. The least direct gap lies at Γ."]}, "run_times": {"relaxation_and_ground_state": ["Our DFT code, r²SCAN single point, 2 runs (14 atoms): 13 s (50 k-points, spin-polarised) and 13 s (256 k-points) on 4 vCPUs (Intel Xeon).", "Our DFT code, r²SCAN relaxation (14 atoms, 50 k-points, 7 steps): 15 s on 4 vCPUs (Intel Xeon).", "Our DFT code, r²SCAN single point with band energies, 2 runs (14 atoms, 50 k-points): 8 s (bands at 11 k-points) and 14 s (bands at 57 k-points) on 4 vCPUs (Intel Xeon).", "Together these used 4.2 vCPU-minutes."]}}